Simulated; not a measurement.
{"formula": "GdFeO3", "space_group": "Pnma", "property": "the elastic constants, and the bulk, shear and Young's moduli", "method": {"name": "small strains, starting from the crystal as relaxed in rev-vdW-DF2", "program": "VASP 6.6.1", "run_in": "rev-vdW-DF2", "as_run": ["VASP strained the relaxed crystal, in rev-vdW-DF2."], "in_general": "The cell is strained slightly along each independent direction, its atoms are relaxed, and the elastic constants are read from the stresses, in the ground state's own method and magnetic order. The moduli are Hill's means for a dense polycrystal at 0 K. They say how a perfect crystal gives at first, and nothing of when it yields or breaks. Our DFT code, VASP or ABINIT gives the forces and stresses, and our own scripts fit the constants to them. Outside our DFT code they also relax the atoms, and they correct VASP's stress for its cutoff."}, "notes": ["VASP strained the relaxed crystal, in rev-vdW-DF2."], "values": {"bulk_modulus_in_GPa": 174, "shear_modulus_in_GPa": 72, "Young's_modulus_in_GPa": 189}, "structure": {"cell": {"a": 5.652, "b": 7.629, "c": 5.315}, "sites": [["Gd", "4c", 0.0688, 0.25, 0.4818], ["Fe", "4a", 0, 0, 0], ["O", "4c", 0.4659, 0.25, 0.6043], ["O", "8d", 0.1964, 0.5536, 0.6947]], "relaxed_in": "rev-vdW-DF2", "starting_structure": "a measured one from the Crystallography Open Database"}, "notes_on_the_results": {"notes": ["Elastic constants in GPa (atoms relaxed under strains of about 1%, x along a and y in the plane of a and b): C₁₁ = 262, C₁₂ = 143, C₁₃ = 133, C₂₂ = 247, C₂₃ = 123, C₃₃ = 261, C₄₄ = 80.0, C₅₅ = 59.6, C₆₆ = 104.", "A polycrystal, by Hill's mean: bulk modulus 174 GPa, shear modulus 71.8 GPa, Young's modulus 189 GPa, Poisson's ratio 0.32."]}, "run_times": {"this_calculation": ["The learned potential PET-OMat, finite-difference Hessian to precondition DFT's relaxation, 7 runs (20 atoms): 9 to 14 s each on 4 vCPUs, summing to 70 s.", "VASP, rev-vdW-DF2 relaxation in a fixed cell for the elastic constants, 7 runs (20 atoms, 240 k-points, spin-polarised): from 16 min (3 steps) to 55 min (4 steps) on 32 vCPUs, summing to 4.1 h.", "Together these used 133 vCPU-hours."]}}